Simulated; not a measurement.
{"formula": "Y3Ir8B6", "space_group": "Fmmm", "property": "relaxed structure and formation energy", "method": {"name": "r²SCAN", "program": "our DFT code", "known_error": "On alloys and other crystals with few anions or none in our tests, it missed measured formation enthalpies by 0.05 eV per atom and volumes by 1.5% on average. Its competing phases and elements may have used any of our builds. Put on one zero, their energies agreed within 0.13 meV per atom in nine of ten, but about one magnetic run in fifty ended in another state."}, "notes": ["A learned potential took the relaxation's first steps, and DFT finished it. No distortion of lower symmetry was looked for, except any that an order of spins or orbitals brings, so the crystal may be unstable against one.", "The values with spin–orbit coupling rest on a further run, with no atom moved. All the others leave it out. In our tests on six compounds, our DFT code and VASP differed by 0.01 eV per atom on average in the coupling's effect on the formation energy.", "The hull is built from a list of measured and predicted phases of these elements, in the same method. Most of those were relaxed by a learned potential and then loosely by DFT, which in a few left the potential's cell as it was.", "In our tests the cohesive energies of 22 transition metals missed by 0.4 eV per atom on average, and a compound carries its elements' errors in proportion.", "The states at the Fermi level are averaged over about 0.1 eV.", "A label such as Y1 counts that element's sites, in the structure's order.", "The formation energy is relative to hcp Y (ferromagnetic in r²SCAN, unlike the real metal; the moments lower that metal by about 40 meV per Y atom), fcc Ir and α-rhombohedral B.", "Our list of phases has no other structure of this formula, so none was compared."], "structure": {"cell": {"a": 5.501, "b": 9.675, "c": 17.329}, "sites": [["Y", "4a", 0, 0, 0], ["Y", "8i", 0, 0, 0.179], ["Ir", "8f", 0.25, 0.25, 0.25], ["Ir", "8i", 0, 0, 0.4138], ["Ir", "16j", 0.25, 0.25, 0.0858], ["B", "8h", 0, 0.3301, 0], ["B", "16m", 0, 0.1518, 0.3255]], "relaxed_in": "r²SCAN", "before_relaxation": {"source": "a guess, made by putting other elements into another crystal's structure, and relaxing or resizing it with learned potentials", "space_group": "Fmmm", "cell": {"a": 5.512, "b": 9.707, "c": 17.3}, "sites": [["Y", "4a", 0, 0, 0], ["Y", "8i", 0, 0, 0.1806], ["Ir", "8f", 0.25, 0.25, 0.25], ["Ir", "8i", 0, 0, 0.4145], ["Ir", "16j", 0.25, 0.25, 0.0853], ["B", "8h", 0, 0.3302, 0], ["B", "16m", 0, 0.1538, 0.327]]}}, "values": {"formation_energy_eV_per_atom": -0.812, "energy_above_hull_meV_per_atom": 0, "cohesive_energy_eV_per_atom": 7.08, "band_gap_eV": 0.0, "states_at_fermi_level_per_eV_per_atom": 0.16, "unenhanced_sommerfeld_coefficient_mJ_per_K2_per_mol_of_atoms": 0.38, "density_g_per_cm3": 13.46, "volume_Å3_per_atom": 13.56, "magnetic_order": "none", "formation_energy_with_spin_orbit_eV_per_atom": -0.795, "band_gap_with_spin_orbit_eV": 0.0, "states_at_fermi_level_with_spin_orbit_per_eV_per_atom": 0.16, "dimensions_of_bonding": 3, "is_polar": false, "nearest_neighbours_Å": {"Ir–B": 2.12, "Y–B": 2.93, "Y–Y": 3.1}, "neighbours": {"Y1": "2 Y at 3.10 Å, 12 Ir (4 at 3.13 and 8 at 3.15 Å) and 6 B (2 at 3.19 and 4 at 3.20 Å)", "Y2": "8 B (2 at 2.93, 4 at 3.12 and 2 at 3.37 Å), 10 Ir (4 at 3.04, 2 at 3.19 and 4 at 3.22 Å) and 3 Y (1 at 3.10 and 2 at 3.69 Å)", "Ir1": "4 B at 2.12 Å, 4 Ir (2 at 2.75 and 2 at 2.84 Å) and 4 Y at 3.04 Å [IrB₄ tetrahedron, angles 99 to 127°]", "Ir2": "4 B (2 at 2.12 and 2 at 2.22 Å), 5 Ir (4 at 2.78 and 1 at 2.99 Å) and 4 Y (2 at 3.13 and 2 at 3.19 Å)", "Ir3": "4 B (2 at 2.17 and 2 at 2.27 Å), 6 Ir at 2.75 to 2.97 Å and 4 Y (2 at 3.15 and 2 at 3.22 Å)", "B1": "6 Ir (4 at 2.17 and 2 at 2.22 Å) and 3 Y (1 at 3.19 and 2 at 3.20 Å)", "B2": "5 Ir (3 at 2.12 and 2 at 2.27 Å) and 3 Y (1 at 2.93 and 2 at 3.12 Å)"}, "lowest_mixture_of_other_formulas": [{"formula": "Y2Ir5B4", "space_group": "Fmmm", "share_of_atoms": 0.809, "formation_energy_eV_per_atom": -0.825, "structure_is_from": "OQMD"}, {"formula": "Y2Ir9B6", "space_group": "P6/mmm", "share_of_atoms": 0.125, "formation_energy_eV_per_atom": -0.657, "structure_is_from": "OQMD"}, {"formula": "Y2Ir5B2", "space_group": "R-3m", "share_of_atoms": 0.066, "formation_energy_eV_per_atom": -0.815, "structure_is_by_analogy": true}], "energy_above_that_mixture_meV_per_atom": -8}, "notes_on_the_results": {"notes": ["The relaxed crystal is itself among the listed phases, one built by analogy with a form of Eu₃Rh₈B₆.", "No lower state came from starting with parallel or opposed spins."]}, "run_times": {"relaxation_and_ground_state": ["The learned potential PET-MAD, first guess at the structure, which DFT may not use (17 atoms): 16 s on 4 vCPUs (AMD EPYC).", "Our DFT code, r²SCAN single point, 2 runs (17 atoms): 15 s (160 k-points, light settings) and 20 s (48 k-points, spin-polarised) on 4 vCPUs (AMD EPYC).", "Our DFT code, r²SCAN single point, 9 runs: from 9 s (17 atoms, 160 k-points, spin-polarised, light settings) to 28 s (34 atoms, 80 k-points, spin-polarised, light settings) on 16 vCPUs (AMD EPYC), summing to 2.8 min.", "Our DFT code, r²SCAN relaxation (17 atoms, 192 k-points, 6 steps): 15 s on 16 vCPUs (AMD EPYC).", "Our DFT code, r²SCAN single point with band energies (17 atoms, 192 k-points, bands at 200 k-points): 17 s on 16 vCPUs (AMD EPYC).", "Our DFT code, r²SCAN single point with density of states (17 atoms, 81 k-points, 648-point k-mesh for the density of states): 12 s on 16 vCPUs (AMD EPYC).", "Our DFT code, r²SCAN+SOC single point with density of states (17 atoms, 81 k-points, 648-point k-mesh for the density of states): 37 s on 16 vCPUs (AMD EPYC).", "Together these used 70 vCPU-minutes."]}}